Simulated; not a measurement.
{"formula": "GaAs", "crystal": "GaAs", "space_group": "F-43m", "property": "how much a point defect lowers the lattice thermal conductivity", "of": {"defect": "F between the atoms", "charge": 1, "unpaired_electrons": 0, "masses_amu": {"F": 19.0}, "1e20_per_cm3_as_percent_of_the_atoms": 0.23}, "series": ["Defects between the atoms in GaAs, at a charge of +1, as scatterers of heat", "F between the atoms in GaAs, at each charge, as a scatterer of heat", "F between the atoms in different crystals, at a charge of +1, as a scatterer of heat"], "method": {"programs": "VASP 6.6.1 for the forces, phono3py 4.13 for three-phonon scattering and the Boltzmann equation, FourPhonon 1.3 for four-phonon scattering, and our own scripts for the sum over the three lowest branches, isotope scattering (by Tamura's formula), relaxations, force constants and T-matrix", "steps": ["The defect's spin and starting structure were taken from a separate search of ours in VASP, among several structures. By that search's energies in r²SCAN, set against HSE06's band edges, this is its stable charge for Fermi levels from 0 to 0.1 eV above the valence-band top, in a gap of 1.36 eV.", "It was relaxed in r²SCAN in supercells of 64 and 216 sites, and from r²SCAN's structure in HSE06 and in PBEsol in 64, each at that method's own lattice constants, in a uniform background charge. Since one k-point can distort a defect in the small supercell, r²SCAN relaxed it there with 4 symmetric ones, and the force that one alone then leaves was taken out of the other two methods' relaxations. Its distances and stretching constants are given for the large supercell in r²SCAN, and for the small one in the other two.", "In each of those, force constants were calculated for the guest and its first neighbours, and for any far-moved or spin-bearing atoms and their neighbours, by moves of ±0.02 Å, with symmetry used for equivalent atoms. HSE06 and PBEsol take the change from the small supercell to the large one from r²SCAN. Further out, to about 11 Å, the change in the force constants comes from the defect's strain and the pure crystal's third-order constants.", "Each phonon's rate of scattering is the T-matrix's, which holds to all orders for one defect in an endless crystal (after Mingo and others, 2010). It's averaged over the defect's orientations, multiplied by the concentration, and added to the phonon's other rates. A rate that is given for a frequency is a weighted mean over the phonons within about 12% of it, each scaled to it as the fourth power (or within about 20% and as the square, for the pure crystal's). So near a sharp resonance it can be far from the rate at that very frequency. Mass and bonds interfere, so their separate parts don't add up to the whole. A resonance here is a frequency at which one scattering channel's phase shift rises through an odd multiple of π/2, where that channel scatters as strongly as it can. It may be sharp or very broad, and is counted only if the shift goes on by at least 0.1π before it falls back. The shifts are found with the crystal's spectrum smoothed over about 0.2% of its highest frequency, so a resonance that needs a sharper feature of that spectrum, such as a flat band's edge, isn't counted. In 200 tests on coarser grids of frequencies and wavevectors, 96% gave the same result within 3%. In the others the lowest resonance moved by up to 60%, or was found on only one grid.", "The pure crystal was relaxed in each method, at 0 K and with no thermal expansion. HSE06's was relaxed in r²SCAN with the hybrid's change in the forces and stress added, as found in a supercell of 64 atoms.", "Its harmonic force constants come from moving each atom by ±0.02 Å, in r²SCAN in a supercell of 216 atoms. HSE06's and PBEsol's are those, plus the method's own difference from r²SCAN in 64 atoms. Each supercell has one k-point, away from Γ, and a cutoff of 420 eV. The host's Ga has its d shell in the PAW core. The dipoles' long-range part has VASP's Born charges in PBEsol, and the electronic permittivity in r²SCAN from our DFT code. It's multiplied by 1.01 in HSE06 and 0.88 in PBEsol, as fitted to their distant force constants.", "Its third- and fourth-order constants were fitted to the forces in small, randomly shaken supercells, in r²SCAN and in PBEsol. HSE06 has no fit of its own. It takes r²SCAN's, with the third order multiplied by 1.03, the ratio of the two methods' cubic forces in one shaken supercell.", "The conductivity is the lattice's alone, with three-phonon, four-phonon and natural isotope scattering, and is a mean over directions unless one is named. Relaxation times were summed over a mesh of 29,791 wavevectors, except in the three lowest branches, which our own script summed over 6,000 distinct ones that crowd towards Γ. There the three- and four-phonon rates are interpolated, with the three-phonon ones near Γ calculated on meshes two and four times as fine. For longer waves than were calculated, both are taken to fall as the square of the frequency. What the full solution of the Boltzmann equation adds to the relaxation times' result was taken from a mesh of 9,261 wavevectors, and the tunnelling between branches was added."], "known_error": "This method missed our pass mark against measurements at 300 K. For 11 impurities that give few free carriers, r²SCAN's added thermal resistivity is typically off by a factor of 1.6, either way, where the mark was 1.5. The worst three are off by 2.5 to 3, and the conductivity itself typically by 22%. Of 21 pairs of their samples that differ clearly, 15 are in the right order. A twelfth impurity gave no result. No interstitial is in that check. It's much worse for dopants that give free carriers. For five in Si, 3C-SiC and GaN, the measured added resistivity is typically four times r²SCAN's, and can be far more, probably because the carriers' own scattering is left out. So these values aren't those of a crystal with that many free carriers. The change in the force constants is cut off beyond the nearest atoms, in every method alike. Against r²SCAN's own forces for a frozen sound wave, on ten dopants, that put the bonds' part of the scattering off by about 10% in the middle of the acoustic band, and by a typical factor of 1.5 (2.7 at worst) at the lowest frequencies tested, either way. Against published calculations of 12 defects, r²SCAN's added resistivity is within 40% for nine. For three shallow dopants it's about two to four times smaller than theirs, which we haven't explained."}, "results": {"r²SCAN": {"mean_conductivity_at_300_K_without_free_carriers_W_per_m_K": {"pure": 43.2, "1e17 per cm³": 43.1, "1e18 per cm³": 42.5, "1e19 per cm³": 38.5, "1e20 per cm³": 24.6, "1e21 per cm³": 9.61}, "defects_per_cm3_that_lower_it_by": {"a tenth": 9.1e+18, "half": 1.5e+20}, "with_1e20_defects_per_cm3": {"fall_at_300_K_percent": 43, "added_thermal_resistivity_at_300_K_m_K_per_kW": 18, "conductivity_at_300_K_with_part_of_the_scattering_W_per_m_K": {"the change of the bonds alone, as if the guest had no mass": 24.2}, "other_conductivities_W_per_m_K": {"at 200 K": {"pure": 70.5, "with_defects": 33.5}, "at 400 K": {"pure": 30.7, "with_defects": 19.5}, "at 600 K": {"pure": 19.0, "with_defects": 13.7}, "with boundaries that limit free paths to 20 nm, at 300 K": {"pure": 7.19, "with_defects": 5.75}, "with boundaries that limit free paths to 100 nm, at 300 K": {"pure": 16.6, "with_defects": 11.0}, "with boundaries that limit free paths to 1000 nm, at 300 K": {"pure": 31.2, "with_defects": 17.5}}, "below_which_half_of_the_heat_is_carried_by_relaxation_times_at_300_K": {"frequency_THz": {"pure": 1.8}, "free_path_nm": {"pure": 190}}, "mean_scattering_rates_of_phonons_at_300_K_per_ns": {"0.5 THz": {"by_the_defects": 0.15, "by_their_bonds_alone": 0.07, "in_the_pure_crystal": 2.2}, "1 THz": {"by_the_defects": 1.4, "by_their_bonds_alone": 110, "in_the_pure_crystal": 4.8}, "1.5 THz": {"by_the_defects": 43, "by_their_bonds_alone": 25, "in_the_pure_crystal": 9.0}, "2 THz": {"by_the_defects": 43, "by_their_bonds_alone": 47, "in_the_pure_crystal": 30}, "3 THz": {"by_the_defects": 50, "by_their_bonds_alone": 38, "in_the_pure_crystal": 49}, "4 THz": {"by_the_defects": 46, "by_their_bonds_alone": 6.9, "in_the_pure_crystal": 85}}}, "lowest_resonance": {"frequency_THz": 0.72}, "the_guest's_neighbours": [{"to": "1 As", "distance_Å": 1.88, "stretching_constant_eV_per_Å2": 8.6}, {"to": "1 Ga", "distance_Å": 1.96, "stretching_constant_eV_per_Å2": 5.7}, {"to": "1 As", "distance_Å": 2.99, "stretching_constant_eV_per_Å2": 1.6}, {"to": "1 Ga", "distance_Å": 3.11, "stretching_constant_eV_per_Å2": 0.7}, {"to": "1 Ga", "distance_Å": 3.14, "stretching_constant_eV_per_Å2": 0.7}], "principal_stiffnesses_against_moving_that_atom_alone_eV_per_Å2": {"F": [0.4, 2.0, 17.8]}}, "HSE06": {"no_result": "In r²SCAN, its distortion in the large supercell is much like that in the small one, but turned or mirrored. So the force constants that HSE06 takes from r²SCAN don't fit its own, and no values are given."}, "PBEsol": {"no_result": "In r²SCAN, its distortion in the large supercell is much like that in the small one, but turned or mirrored. So the force constants that PBEsol takes from r²SCAN don't fit its own, and no values are given."}}, "agreement": "Fewer than two methods gave a result, so there's nothing to compare.", "structure": {"host": {"cell_in_Å": {"r²SCAN": {"a": 5.672}, "HSE06": {"a": 5.667}, "PBEsol": {"a": 5.683}}, "sites_in_r²SCAN": [["Ga", "4a", 0.0, 0.0, 0.0], ["As", "4c", 0.25, 0.25, 0.25]], "starting_structure": "a measured one from the Crystallography Open Database"}, "the_guest's_place_in_r²SCAN_as_fractions_of_the_cell": [0.6, 0.406, 0.802], "nearby_atoms_in_r²SCAN_in_Å_from_the_guest_with_x_along_a_and_y_in_the_plane_of_a_and_b": [["F", 0.0, 0.0, 0.0], ["As", 1.23, -1.26, -0.66], ["Ga", -0.94, 0.9, 1.46], ["As", -2.12, 2.09, -0.27], ["Ga", 2.43, 0.53, -1.86], ["Ga", -0.57, -2.46, -1.85], ["As", 0.86, 2.02, 2.61], ["As", -2.05, -0.89, 2.61], ["Ga", 2.35, -2.39, 1.21], ["As", 0.85, 1.93, -3.11], ["As", -1.96, -0.88, -3.1], ["Ga", -0.57, 3.38, -1.68], ["Ga", -3.41, 0.53, -1.68], ["As", 3.69, 1.94, -0.29], ["Ga", 2.26, 3.38, 1.1], ["As", -1.98, -3.72, -0.29], ["Ga", -3.42, -2.29, 1.11]]}, "notes": {"on all the methods": ["These values are for this defect alone, spread at random, with no clusters or precipitates. The higher concentrations may be far more than the crystal can dissolve.", "A charged defect comes with free carriers or with other defects that balance its charge, and their own scattering is left out, as is any heat that carriers conduct. For a shallow dopant, the free carriers can scatter more than the dopant does.", "The charge's pull on the ions is included only within the supercell. In 16 tests in r²SCAN, carrying it on to 11 Å by Coulomb's law typically raised the added resistivity by about 10% (from −4 to +21%), so it's probably a little low here, unless other charges screen that pull. The rates at the lowest frequencies typically rose by half, and at most nearly threefold, while some others fell. In 56 more tests it moved the lowest resonance by over 10% in about a tenth, and at most by a factor of two.", "Spin–orbit coupling is left out.", "In r²SCAN, the added resistivity at 1e20 per cm³ changes by 1.1% without the finest mesh of wavevectors, by relaxation times.", "In the small supercell, one k-point leaves a force of up to 0.12 eV/Å in r²SCAN on the structure that was relaxed with several. So the defect feels its periodic images strongly there, and the other methods' differences from r²SCAN are less sure.", "The pure crystal's own force constants and scattering rates were calculated once beforehand, in 113 core-hours, which the runs below leave out.", "VASP prints its BRMIX warning once in a charged cell's first, rough run, since that starts from neutral atoms' density. That one is harmless."], "on r²SCAN": ["The guest is held so loosely that it would move by 0.60 Å (root mean square) along its softest direction at 300 K, against 0.09 Å in the pure crystal. Harmonic force constants describe that poorly, so these values are rough.", "Its own relaxation had first stopped on a saddle point, as its force constants showed. Pushed off that and relaxed again, it ended 0.015 eV lower, and that is the structure used.", "In the large supercell it relaxed to roughly a turned or mirrored copy of its structure in the small one, with an atom 0.91 Å away from its place there. So only the large supercell's force constants are used."]}, "run_times": ["r²SCAN relaxation in VASP, 10 runs (65 to 217 atoms): 216 to 1,983 s each on 32 vCPUs (AMD EPYC, Intel Xeon).", "r²SCAN relaxation in VASP (65 atoms): 57 s on 16 vCPUs (AMD EPYC).", "r²SCAN force constants in VASP, 2 runs (65 atoms): 986 to 2,689 s each on 16 vCPUs (AMD EPYC, Intel Xeon).", "the change in the force constants, and the supercell's stability, 5 runs: 1 to 4 s each on 4 vCPUs (AMD EPYC, Intel Xeon).", "r²SCAN force constants in VASP, 18 runs (217 atoms): 1,122 to 3,002 s each on 32 vCPUs (AMD EPYC, Intel Xeon).", "the T-matrix, and the Boltzmann equation in phono3py: 324 s on 16 vCPUs (AMD EPYC).", "the scattering's phase shifts, for any resonances: 76 s on 16 vCPUs (Intel Xeon).", "HSE06 relaxation in VASP (65 atoms): 635 s on 16 vCPUs (Intel Xeon).", "HSE06 force constants in VASP, 2 runs (65 atoms): 2,657 to 3,268 s each on 16 vCPUs (AMD EPYC).", "PBEsol relaxation in VASP (65 atoms): 188 s on 16 vCPUs (AMD EPYC).", "PBEsol force constants in VASP (65 atoms): 679 s on 16 vCPUs (Intel Xeon)."]}